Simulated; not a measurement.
{"material": "amorphous Nd₀.₈Ti₀.₂O₁.₆ on Si", "family": "amorphous insulators on silicon, germanium and other cubic channels", "design": {"channel": "Si", "host": "Nd", "guest": "Ti", "share": 0.2, "nitrogen": 0}, "what": "one periodic stack of amorphous Nd₀.₈Ti₀.₂O₁.₆ and Si(001), with two interfaces", "formula": "Nd32Ti8O80Si88", "method": "A stack is periodic, with two abrupt interfaces on Si(001), and has no native oxide, interlayer, hydrogen or fixed charge. The insulator has just enough extra anions to take the electrons of the faces' cut bonds. The insulator was melted and quenched between the faces by the learned potential PET-MAD, with every mass set to 25 u, under restraints that keep the channel whole, its back bonds free of anions, the anions apart and the film unpolarised. Then r²SCAN relaxed it for up to about eight steps at one k-point, with the channel's inner planes held, and lined up the two sides by the potentials at their atoms. The insulator's edges are medians over 6 cells of the glass alone, which PET-MAD quenched and r²SCAN relaxed. They are from PBE0 with 1/ε∞ of exact exchange, in one snapshot of PET-MAD's zero-point and 300 K vibrations. The channel's edges are HSE06's at r²SCAN's lattice, with the valence edge raised as spin–orbit coupling raises r²SCAN's. The code is our DFT code, but for the channel's lattice and spin–orbit shift and the glass's ε∞, which are VASP's.", "check_against_measurements": {"summary": "This method failed its check, against internal photoemission from one group on 12 channels and photoemission from seven groups on silicon. Between channels, a change in the insulator's conduction edge over the channel's valence edge was 0.68 eV off (root mean square), where 0.5 was allowed and predicting no change gives 0.70. A change of insulator was 0.69 eV off for electrons, against 0.64, and 0.87 for holes, against 0.92. Without silica, both were about twice as far off as predicting no change. Against internal photoemission, the conduction edges of insulators other than silica lay 0.5 eV too low on silicon, on average, and 0.5 eV too high on germanium. Barriers for holes were 0.7 eV too high on average, and Al₂O₃'s and HfO₂'s on silicon 0.9 to 2.3 eV too high. Nine of the alloy channels weren't compared, SiGe among them. The channel's gap, which the barrier for electrons subtracts, is unchecked, as are the density, the permittivity and the bonds.", "properties": {}}, "known_limit": "Where our DFT code holds a lanthanide's 4f shell in the core, it uses pslibrary's PAW files with an added f projector. That projector was set by agreement with VASP, so a repeat in VASP isn't wholly independent.", "caveats": ["The potential feels no long-range field, and it sets where the ions near the interface end up, and so the interface's dipole. Melting eight pairs again in r²SCAN moved their mean barriers by up to 0.7 eV, and the standard errors leave that out.", "A stack has a gap if r²SCAN gives it over 0.3 eV at its one k-point. The others are averaged in, and the mean is unsound if they are the majority.", "The learned potential treated Nd as La. DFT has Nd with its 4f shell in the core, so the edges leave out any 4f levels.", "By our own rule, a cell is partly crystallised if its cations' strongest Bragg peak is over half a perfect crystal's. Glassy ones have 0.15 to 0.4 of it, and some lie between.", "The hybrid's gaps of these glasses can miss those of real films by about 2 eV either way. Silica's is 9.9 eV against a measured 8.9 (Afanas'ev and Stesmans, 2000)."], "this_stack": {"electron_barrier_ev": 1.251, "hole_barrier_ev": 2.794, "r2scan_gap_at_one_k_point_ev": 0.862}, "mean_of_all_stacks": {"electron_barrier_ev": 1.681, "hole_barrier_ev": 2.363, "percent_with_a_gap": 100.0}, "partly_crystallised": false, "strongest_bragg_peak_of_the_cations": 0.452, "mean_atom_of_the_channel_faces": {"bonds_to_insulator_anions": 2.062, "bonds_to_insulator_cations": 0.0, "bonds_along_the_face": 0.0, "share_with_under_four_bonds": 0.0}, "largest_force_left_ev_angstrom": 0.36, "quench_ps": 13.8, "structure_from_learned_potential": {"lattice_angstrom": [[10.88, 0.0, 0.0], [0.0, 10.88, 0.0], [0.0, 0.0, 31.29]], "sites_fractional": [["Si", 0.957, 0.9907, 0.456], ["Si", 0.2779, 0.2551, 0.437], ["Si", 0.0194, 0.5041, 0.4368], ["Si", 0.2194, 0.7251, 0.4328], ["Si", 0.5209, 0.0037, 0.436], ["Si", 0.7175, 0.2266, 0.4316], ["Si", 0.4862, 0.4673, 0.4341], ["Si", 0.7777, 0.7679, 0.4283], ["Si", 0.1304, 0.365, 0.3939], ["Si", 0.3761, 0.1119, 0.3926], ["Si", 0.107, 0.876, 0.3949], ["Si", 0.375, 0.6197, 0.3935], ["Si", 0.6189, 0.3669, 0.3874], ["Si", 0.8778, 0.1172, 0.3958], ["Si", 0.6309, 0.8755, 0.389], ["Si", 0.8838, 0.6166, 0.391], ["Si", 0.9989, 0.2457, 0.3501], ["Si", 0.2425, 0.9914, 0.35], ["Si", 0.0014, 0.7489, 0.3474], ["Si", 0.2496, 0.4962, 0.3487], ["Si", 0.4924, 0.242, 0.3464], ["Si", 0.7541, 0.0037, 0.3474], ["Si", 0.499, 0.7472, 0.3488], ["Si", 0.7492, 0.4984, 0.3481], ["Si", 0.125, 0.125, 0.3042], ["Si", 0.375, 0.375, 0.3042], ["Si", 0.125, 0.625, 0.3042], ["Si", 0.375, 0.875, 0.3042], ["Si", 0.625, 0.125, 0.3042], ["Si", 0.875, 0.375, 0.3042], ["Si", 0.625, 0.625, 0.3042], ["Si", 0.875, 0.875, 0.3042], ["Si", 0.0, 0.0, 0.2608], ["Si", 0.25, 0.25, 0.2608], ["Si", 0.0, 0.5, 0.2608], ["Si", 0.25, 0.75, 0.2608], ["Si", 0.5, 0.0, 0.2608], ["Si", 0.75, 0.25, 0.2608], ["Si", 0.5, 0.5, 0.2608], ["Si", 0.75, 0.75, 0.2608], ["Si", 0.125, 0.375, 0.2173], ["Si", 0.375, 0.125, 0.2173], ["Si", 0.125, 0.875, 0.2173], ["Si", 0.375, 0.625, 0.2173], ["Si", 0.625, 0.375, 0.2173], ["Si", 0.875, 0.125, 0.2173], ["Si", 0.625, 0.875, 0.2173], ["Si", 0.875, 0.625, 0.2173], ["Si", 0.0, 0.25, 0.1739], ["Si", 0.25, 0.0, 0.1739], ["Si", 0.0, 0.75, 0.1739], ["Si", 0.25, 0.5, 0.1739], ["Si", 0.5, 0.25, 0.1739], ["Si", 0.75, 0.0, 0.1739], ["Si", 0.5, 0.75, 0.1739], ["Si", 0.75, 0.5, 0.1739], ["Si", 0.125, 0.125, 0.1304], ["Si", 0.375, 0.375, 0.1304], ["Si", 0.125, 0.625, 0.1304], ["Si", 0.375, 0.875, 0.1304], ["Si", 0.625, 0.125, 0.1304], ["Si", 0.875, 0.375, 0.1304], ["Si", 0.625, 0.625, 0.1304], ["Si", 0.875, 0.875, 0.1304], ["Si", 0.0039, 0.9982, 0.0853], ["Si", 0.2499, 0.2493, 0.0871], ["Si", 0.0012, 0.502, 0.0876], ["Si", 0.2491, 0.7494, 0.0857], ["Si", 0.4997, 0.0046, 0.0868], ["Si", 0.7522, 0.2445, 0.0854], ["Si", 0.5026, 0.4995, 0.086], ["Si", 0.7455, 0.7531, 0.0877], ["Si", 0.1306, 0.3798, 0.0447], ["Si", 0.3726, 0.1257, 0.0422], ["Si", 0.1265, 0.8725, 0.0397], ["Si", 0.3801, 0.6282, 0.0425], ["Si", 0.6231, 0.3679, 0.0421], ["Si", 0.8817, 0.1213, 0.0403], ["Si", 0.6292, 0.8853, 0.0438], ["Si", 0.8699, 0.6258, 0.0462], ["Si", 0.9975, 0.2666, 0.0009], ["Si", 0.2752, 0.9822, 0.9969], ["Si", 0.9694, 0.7641, 0.0008], ["Si", 0.2694, 0.489, 0.0001], ["Si", 0.4752, 0.2677, 0.9982], ["Si", 0.7736, 0.9809, 0.9961], ["Si", 0.493, 0.7724, 0.0021], ["Si", 0.7753, 0.4732, 0.0043], ["O", 0.8681, 0.5493, 0.8746], ["O", 0.7532, 0.2067, 0.683], ["O", 0.3791, 0.3664, 0.4499], ["Nd", 0.4091, 0.2836, 0.704], ["O", 0.2272, 0.7699, 0.7721], ["O", 0.5081, 0.2205, 0.9503], ["Ti", 0.0695, 0.9956, 0.6713], ["Nd", 0.1642, 0.3344, 0.622], ["O", 0.3848, 0.8755, 0.9857], ["Nd", 0.7045, 0.1056, 0.5277], ["Ti", 0.803, 0.7629, 0.5182], ["O", 0.0165, 0.6918, 0.9586], ["Nd", 0.3601, 0.3795, 0.9056], ["Nd", 0.6933, 0.7997, 0.6128], ["O", 0.2214, 0.5334, 0.9536], ["O", 0.6766, 0.6797, 0.5479], ["O", 0.2133, 0.3663, 0.7008], ["Nd", 0.6665, 0.6219, 0.9004], ["Ti", 0.4873, 0.0448, 0.6081], ["Nd", 0.8646, 0.5045, 0.8005], ["O", 0.0661, 0.1803, 0.5818], ["O", 0.3309, 0.5151, 0.8373], ["O", 0.5047, 0.9353, 0.7559], ["Nd", 0.1916, 0.7923, 0.9233], ["O", 0.5528, 0.4374, 0.8906], ["Nd", 0.6928, 0.8352, 0.8079], ["O", 0.7836, 0.9761, 0.756], ["O", 0.9139, 0.9593, 0.6547], ["O", 0.8743, 0.8552, 0.4597], ["O", 0.1387, 0.6709, 0.8589], ["O", 0.6793, 0.8038, 0.6894], ["Nd", 0.8761, 0.1874, 0.6239], ["O", 0.2301, 0.0166, 0.949], ["Nd", 0.2229, 0.5708, 0.732], ["O", 0.4182, 0.1284, 0.5638], ["O", 0.2193, 0.8128, 0.5603], ["O", 0.1324, 0.5848, 0.6149], ["O", 0.8807, 0.1314, 0.8883], ["O", 0.8732, 0.8711, 0.9838], ["O", 0.0509, 0.2513, 0.953], ["O", 0.865, 0.715, 0.7789], ["O", 0.7846, 0.9002, 0.5494], ["O", 0.8297, 0.264, 0.555], ["O", 0.2465, 0.2059, 0.485], ["O", 0.7236, 0.8373, 0.8908], ["Ti", 0.1658, 0.513, 0.8396], ["Nd", 0.1428, 0.6205, 0.5342], ["Nd", 0.6454, 0.0219, 0.7058], ["O", 0.8883, 0.3731, 0.9935], ["O", 0.605, 0.2362, 0.7528], ["O", 0.0165, 0.9249, 0.8995], ["Ti", 0.541, 0.4507, 0.622], ["O", 0.9202, 0.657, 0.5314], ["Nd", 0.489, 0.7063, 0.5041], ["O", 0.969, 0.4431, 0.4809], ["O", 0.8629, 0.9423, 0.8365], ["O", 0.4249, 0.4766, 0.744], ["O", 0.0261, 0.6123, 0.6995], ["O", 0.2417, 0.9605, 0.846], ["O", 0.7036, 0.7079, 0.469], ["O", 0.0414, 0.1261, 0.8129], ["Nd", 0.7625, 0.4592, 0.5233], ["Nd", 0.8142, 0.1464, 0.8091], ["O", 0.5081, 0.8949, 0.8436], ["O", 0.7005, 0.484, 0.749], ["Nd", 0.6882, 0.2521, 0.9039], ["O", 0.0863, 0.9997, 0.4824], ["O", 0.1831, 0.3974, 0.5473], ["O", 0.4476, 0.0793, 0.6644], ["O", 0.4763, 0.8779, 0.5968], ["Nd", 0.562, 0.6158, 0.7089], ["O", 0.2039, 0.9062, 0.6541], ["Ti", 0.9857, 0.5678, 0.6452], ["O", 0.876, 0.0788, 0.4891], ["Ti", 0.7233, 0.3246, 0.7239], ["O", 0.0757, 0.9614, 0.7291], ["O", 0.6279, 0.1036, 0.8602], ["O", 0.7355, 0.2963, 0.4769], ["Ti", 0.8527, 0.9591, 0.8943], ["O", 0.394, 0.2621, 0.8471], ["O", 0.9574, 0.4026, 0.6372], ["Nd", 0.5379, 0.421, 0.8109], ["O", 0.8588, 0.6727, 0.6383], ["O", 0.7372, 0.3407, 0.8342], ["O", 0.3728, 0.3793, 0.9876], ["O", 0.6015, 0.404, 0.6748], ["O", 0.132, 0.3938, 0.8786], ["Nd", 0.0333, 0.2363, 0.5148], ["O", 0.5696, 0.7377, 0.9598], ["Nd", 0.2704, 0.9725, 0.5182], ["Nd", 0.3148, 0.9129, 0.721], ["O", 0.4789, 0.9419, 0.4813], ["O", 0.7539, 0.5117, 0.9553], ["O", 0.1237, 0.612, 0.4512], ["O", 0.8712, 0.3015, 0.7538], ["O", 0.5381, 0.6172, 0.6312], ["Nd", 0.4239, 0.0783, 0.8148], ["O", 0.3892, 0.3812, 0.6229], ["O", 0.5968, 0.4022, 0.57], ["O", 0.279, 0.7691, 0.4782], ["O", 0.3622, 0.7069, 0.6942], ["O", 0.5419, 0.5032, 0.4812], ["Nd", 0.9894, 0.4922, 0.9287], ["O", 0.0724, 0.1629, 0.6715], ["O", 0.3026, 0.1401, 0.7494], ["O", 0.5907, 0.6371, 0.8229], ["O", 0.0947, 0.469, 0.7888], ["O", 0.6206, 0.1146, 0.4497], ["O", 0.3666, 0.587, 0.5462], ["Nd", 0.89, 0.7903, 0.7116], ["Nd", 0.0711, 0.8923, 0.8103], ["Nd", 0.3194, 0.7309, 0.6187], ["O", 0.3816, 0.7609, 0.9012], ["Nd", 0.3874, 0.3673, 0.5342], ["O", 0.6555, 0.0577, 0.6067], ["Nd", 0.5351, 0.9291, 0.914], ["Nd", 0.1019, 0.1318, 0.8893], ["O", 0.7282, 0.0279, 0.9491], ["Nd", 0.3751, 0.7378, 0.8301], ["Nd", 0.0986, 0.225, 0.7471]]}, "structure_after_r2scan": {"lattice_angstrom": [[10.88, 0.0, 0.0], [0.0, 10.88, 0.0], [0.0, 0.0, 31.29]], "sites_fractional": [["Si", 0.9424, 0.0089, 0.4587], ["Si", 0.272, 0.2606, 0.4389], ["Si", 0.0132, 0.51, 0.438], ["Si", 0.2135, 0.7271, 0.4322], ["Si", 0.5192, 0.0072, 0.4365], ["Si", 0.7108, 0.2321, 0.4348], ["Si", 0.4806, 0.4706, 0.4348], ["Si", 0.7748, 0.776, 0.43], ["Si", 0.1264, 0.3701, 0.3951], ["Si", 0.3719, 0.1161, 0.3939], ["Si", 0.1032, 0.88, 0.3946], ["Si", 0.371, 0.6219, 0.3943], ["Si", 0.6152, 0.3699, 0.3884], ["Si", 0.8714, 0.1246, 0.3975], ["Si", 0.6275, 0.8785, 0.3893], ["Si", 0.8811, 0.624, 0.3917], ["Si", 0.9982, 0.2466, 0.3507], ["Si", 0.2428, 0.9906, 0.3498], ["Si", 0.0028, 0.7496, 0.347], ["Si", 0.2485, 0.4965, 0.3488], ["Si", 0.4917, 0.2426, 0.3469], ["Si", 0.7541, 0.0053, 0.3479], ["Si", 0.4978, 0.7471, 0.3489], ["Si", 0.749, 0.5, 0.3487], ["Si", 0.125, 0.125, 0.3042], ["Si", 0.375, 0.375, 0.3042], ["Si", 0.125, 0.625, 0.3042], ["Si", 0.375, 0.875, 0.3042], ["Si", 0.625, 0.125, 0.3042], ["Si", 0.875, 0.375, 0.3042], ["Si", 0.625, 0.625, 0.3042], ["Si", 0.875, 0.875, 0.3042], ["Si", 0.0, 0.0, 0.2608], ["Si", 0.25, 0.25, 0.2608], ["Si", 0.0, 0.5, 0.2608], ["Si", 0.25, 0.75, 0.2608], ["Si", 0.5, 0.0, 0.2608], ["Si", 0.75, 0.25, 0.2608], ["Si", 0.5, 0.5, 0.2608], ["Si", 0.75, 0.75, 0.2608], ["Si", 0.125, 0.375, 0.2173], ["Si", 0.375, 0.125, 0.2173], ["Si", 0.125, 0.875, 0.2173], ["Si", 0.375, 0.625, 0.2173], ["Si", 0.625, 0.375, 0.2173], ["Si", 0.875, 0.125, 0.2173], ["Si", 0.625, 0.875, 0.2173], ["Si", 0.875, 0.625, 0.2173], ["Si", 0.0, 0.25, 0.1739], ["Si", 0.25, 0.0, 0.1739], ["Si", 0.0, 0.75, 0.1739], ["Si", 0.25, 0.5, 0.1739], ["Si", 0.5, 0.25, 0.1739], ["Si", 0.75, 0.0, 0.1739], ["Si", 0.5, 0.75, 0.1739], ["Si", 0.75, 0.5, 0.1739], ["Si", 0.125, 0.125, 0.1304], ["Si", 0.375, 0.375, 0.1304], ["Si", 0.125, 0.625, 0.1304], ["Si", 0.375, 0.875, 0.1304], ["Si", 0.625, 0.125, 0.1304], ["Si", 0.875, 0.375, 0.1304], ["Si", 0.625, 0.625, 0.1304], ["Si", 0.875, 0.875, 0.1304], ["Si", 0.0019, 0.0015, 0.0845], ["Si", 0.2509, 0.2493, 0.087], ["Si", 0.0017, 0.501, 0.0879], ["Si", 0.2495, 0.7495, 0.0854], ["Si", 0.5004, 0.0039, 0.0863], ["Si", 0.7504, 0.2482, 0.084], ["Si", 0.5013, 0.5007, 0.0846], ["Si", 0.7475, 0.7528, 0.0878], ["Si", 0.1278, 0.3768, 0.0448], ["Si", 0.376, 0.1302, 0.0414], ["Si", 0.1276, 0.8749, 0.04], ["Si", 0.377, 0.6288, 0.0402], ["Si", 0.6242, 0.3737, 0.0387], ["Si", 0.8785, 0.1257, 0.0382], ["Si", 0.6296, 0.8821, 0.0435], ["Si", 0.8745, 0.6277, 0.0464], ["Si", 0.9928, 0.2749, 0.9986], ["Si", 0.2764, 0.9852, 0.9979], ["Si", 0.9727, 0.7673, 0.0006], ["Si", 0.2624, 0.4856, 0.9999], ["Si", 0.4744, 0.2725, 0.9947], ["Si", 0.7694, 0.9806, 0.9951], ["Si", 0.4934, 0.7745, 0.9999], ["Si", 0.7769, 0.4862, 0.0017], ["O", 0.8698, 0.568, 0.87], ["O", 0.7336, 0.2475, 0.681], ["O", 0.3757, 0.3692, 0.453], ["Nd", 0.3949, 0.3222, 0.7029], ["O", 0.2235, 0.8083, 0.7748], ["O", 0.5024, 0.2311, 0.9455], ["Ti", 0.0639, 0.035, 0.671], ["Nd", 0.1485, 0.3829, 0.6226], ["O", 0.3947, 0.8892, 0.9872], ["Nd", 0.6978, 0.1296, 0.5317], ["Ti", 0.7924, 0.776, 0.5208], ["O", 0.0221, 0.7068, 0.956], ["Nd", 0.3567, 0.408, 0.9046], ["Nd", 0.6703, 0.8317, 0.6113], ["O", 0.2071, 0.5196, 0.9533], ["O", 0.6617, 0.6993, 0.5492], ["O", 0.2026, 0.4131, 0.6987], ["Nd", 0.6771, 0.6432, 0.8968], ["Ti", 0.4869, 0.0836, 0.6076], ["Nd", 0.8507, 0.54, 0.7954], ["O", 0.059, 0.2177, 0.5876], ["O", 0.3185, 0.5288, 0.8358], ["O", 0.4927, 0.9817, 0.7532], ["Nd", 0.1542, 0.8427, 0.9154], ["O", 0.5428, 0.4808, 0.8909], ["Nd", 0.6683, 0.8818, 0.8067], ["O", 0.774, 0.0138, 0.7517], ["O", 0.9104, 0.003, 0.6535], ["O", 0.8607, 0.873, 0.4617], ["O", 0.1305, 0.6821, 0.8596], ["O", 0.6592, 0.8444, 0.6868], ["Nd", 0.872, 0.2248, 0.6269], ["O", 0.2313, 0.0229, 0.9503], ["Nd", 0.211, 0.6098, 0.7314], ["O", 0.4578, 0.1703, 0.5587], ["O", 0.2103, 0.8359, 0.5582], ["O", 0.122, 0.6213, 0.6139], ["O", 0.8476, 0.1703, 0.8832], ["O", 0.8696, 0.8698, 0.9864], ["O", 0.0459, 0.2628, 0.9504], ["O", 0.8309, 0.7477, 0.7746], ["O", 0.7689, 0.9201, 0.5489], ["O", 0.8204, 0.2886, 0.5575], ["O", 0.234, 0.2121, 0.4868], ["O", 0.6981, 0.8622, 0.8838], ["Ti", 0.1521, 0.5286, 0.8385], ["Nd", 0.1404, 0.6407, 0.5351], ["Nd", 0.6308, 0.0608, 0.7024], ["O", 0.8904, 0.3875, 0.9899], ["O", 0.5825, 0.2738, 0.7497], ["O", 0.9785, 0.9699, 0.904], ["Ti", 0.5192, 0.4891, 0.6201], ["O", 0.9109, 0.668, 0.5327], ["Nd", 0.4843, 0.713, 0.5031], ["O", 0.9565, 0.4468, 0.481], ["O", 0.8546, 0.9716, 0.8322], ["O", 0.4083, 0.519, 0.7433], ["O", 0.0177, 0.6611, 0.6985], ["O", 0.1948, 0.0008, 0.8511], ["O", 0.7028, 0.7107, 0.4706], ["O", 0.0227, 0.1642, 0.807], ["Nd", 0.7502, 0.4741, 0.5226], ["Nd", 0.8044, 0.1777, 0.8022], ["O", 0.4704, 0.9268, 0.8421], ["O", 0.6804, 0.5228, 0.7467], ["Nd", 0.6443, 0.2755, 0.8873], ["O", 0.0747, 0.0071, 0.4828], ["O", 0.1735, 0.422, 0.5467], ["O", 0.4436, 0.1338, 0.662], ["O", 0.4615, 0.9165, 0.5993], ["Nd", 0.545, 0.6509, 0.7057], ["O", 0.203, 0.9487, 0.654], ["Ti", 0.9733, 0.6122, 0.6451], ["O", 0.8716, 0.1052, 0.4912], ["Ti", 0.7044, 0.3624, 0.7226], ["O", 0.0651, 0.981, 0.727], ["O", 0.6312, 0.1081, 0.8423], ["O", 0.7148, 0.3061, 0.48], ["Ti", 0.8209, 0.9972, 0.8901], ["O", 0.438, 0.2863, 0.8507], ["O", 0.9456, 0.4457, 0.6392], ["Nd", 0.5246, 0.4659, 0.8072], ["O", 0.843, 0.7144, 0.6388], ["O", 0.7148, 0.3781, 0.8277], ["O", 0.3709, 0.3834, 0.9848], ["O", 0.578, 0.4454, 0.6733], ["O", 0.1249, 0.4026, 0.8763], ["Nd", 0.0292, 0.2576, 0.5194], ["O", 0.5606, 0.7478, 0.9544], ["Nd", 0.2623, 0.9756, 0.5102], ["Nd", 0.3011, 0.9401, 0.7221], ["O", 0.4706, 0.9404, 0.4803], ["O", 0.7641, 0.5395, 0.9536], ["O", 0.1177, 0.6169, 0.4535], ["O", 0.8566, 0.3422, 0.7508], ["O", 0.5142, 0.6573, 0.6301], ["Nd", 0.4201, 0.111, 0.8109], ["O", 0.3718, 0.4093, 0.6201], ["O", 0.5854, 0.436, 0.5705], ["O", 0.2725, 0.7762, 0.4775], ["O", 0.3452, 0.7452, 0.6946], ["O", 0.5355, 0.5122, 0.4819], ["Nd", 0.9879, 0.5085, 0.9274], ["O", 0.0605, 0.2035, 0.6753], ["O", 0.2874, 0.1845, 0.7504], ["O", 0.5676, 0.6757, 0.823], ["O", 0.0809, 0.4969, 0.7856], ["O", 0.6196, 0.1145, 0.4529], ["O", 0.3599, 0.6061, 0.5464], ["Nd", 0.8663, 0.832, 0.7094], ["Nd", 0.0518, 0.9421, 0.8026], ["Nd", 0.306, 0.7743, 0.6191], ["O", 0.3499, 0.7951, 0.9026], ["Nd", 0.3821, 0.3874, 0.5361], ["O", 0.6548, 0.074, 0.6107], ["Nd", 0.5093, 0.9323, 0.9141], ["Nd", 0.0669, 0.1629, 0.8842], ["O", 0.7192, 0.0236, 0.948], ["Nd", 0.3569, 0.7548, 0.8332], ["Nd", 0.0877, 0.2789, 0.7454]]}, "definitions": "The barrier for holes is the channel's valence edge less the insulator's, and that for electrons is the insulator's conduction edge less the channel's. By our own rule, the glass's valence edge passes over one filled level for every 20 anions, which in oxides usually puts it 0.2 to 0.7 eV under the highest, and with nitrogen can put it further. Its conduction edge passes over up to as many empty levels that are spread over fewer than ten atoms.", "run_times": ["r²SCAN and HSE06 on the channel's crystal in our DFT code (8 atoms): 26 s on 16 vCPUs (Intel Xeon).", "melt, quench and vibrations of the glass with PET-MAD, 6 runs (91 atoms): 1,977 to 2,054 s each on 4 vCPUs (AMD EPYC).", "r²SCAN relaxation of the glass in our DFT code, 6 runs (91 atoms): 174 to 1,170 s each on 16 vCPUs (AMD EPYC, Intel Xeon).", "levels of the glass in our DFT code, once with HSE06 and twice with dielectric-dependent PBE0, 6 runs (91 atoms): 289 to 610 s each on 16 vCPUs (AMD EPYC, Intel Xeon).", "melt and quench of the insulator on the channel with PET-MAD, 10 runs (208 atoms): 510 to 1,373 s each on 16 vCPUs (AMD EPYC, Intel Xeon).", "r²SCAN relaxation of the stack in our DFT code, 10 runs (208 atoms): 212 to 313 s each on 16 vCPUs (AMD EPYC, Intel Xeon)."]}